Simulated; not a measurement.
{"formula": "PtS", "space_group": "P4_2/m", "property": "surface energy and band edges", "of": {"face": "(1 0 0)", "terminations": ["Pt, with 2 S at 0.33 Å beneath it as cut", "2 S, with 3 Pt at 1.25 Å beneath it as cut"]}, "method": {"name": "r²SCAN on a slab, with HSE06 for the band edges that are marked so", "program": "dft", "known_error": "We haven't tested such a face's values against measurement."}, "notes": ["The surface stress is rough: in our test on one face of a metal, it went from 0.8 to 1.9 N/m with the mesh and the thickness.", "The cut breaks 14.1 Pt–S (2.34 to 2.36 Å) bonds per nm², for the two new faces together.", "The slab's two sides differ, so its energy and stress are their means, and any pair of numbers is in the order of the terminations.", "The slab is bare and stoichiometric. A learned potential (PET-OMat) chose its cut and starting positions, from which r²SCAN relaxed it, with its middle held. A reconstruction may have been missed.", "The values leave out spin–orbit coupling.", "The remaining notes are on the crystal's structure and ground state.", "A real form can lie above another if it is made at high pressure or temperature. DFT can also misrank two forms, as r²SCAN puts rutile above anatase, and hcp Co above bcc."], "caution": "Some of these results are doubtful; see the notes after them.", "structure": {"cell": {"a": 6.449, "c": 6.618}, "sites": [["Pt", "2c", 0, 0.5, 0], ["Pt", "2e", 0, 0, 0.25], ["Pt", "4j", 0.4709, 0.2557, 0], ["S", "8k", 0.1936, 0.3073, 0.227]], "relaxed_in": "r²SCAN", "starting_structure": "a calculated one from the Materials Project", "slab": {"atoms": 96, "thickness_A": 19.3, "surface_cell": {"a": 6.62, "b": 12.9, "gamma": 90.0}}}, "values": {"mean_surface_energy_J_per_m2": 1.44, "ionisation_energy_eV": null, "electron_affinity_eV": null, "mean_tensile_surface_stress_averaged_over_directions_N_per_m": 0.4, "outer_atoms_move_out_from_slab_middle_A": [{"Pt": -0.78}, {"S": 0.13}]}, "ground_state": {"method": "r²SCAN", "program": "dft", "energy_above_hull_meV_per_atom": 36, "magnetic_order": "none"}, "notes_on_the_results": {"notes": ["Once relaxed, the slab seems to have an electric field inside, which tilts its levels from one face to the other. So its levels are unreliable, and aren't given as values.", "Relaxing forms new S–S bonds of 2.13 Å, and doubles the face's cell.", "It moves Pt atoms by up to 1.0 Å, so the values are of a face that has rearranged, and may no longer end as it was cut.", "The slab has no gap, because its faces have states of their own or charge passes between them. Moments or a larger reconstruction could open a gap and lower the energy.", "Another cut of this face, which the learned potential puts about as low or lower, wasn't calculated to the end or failed a check.", "The remaining notes are on the crystal's structure and ground state.", "The crystal lies 36 meV per atom above another structure of this formula, a measured one (COD 1011334) in space group P4_2/mmc.", "In r²SCAN, a gap as narrow as this crystal's is often half the real one, or less."]}, "run_times": {"this_property": ["The learned potential PET-OMat, first guess at the structure, which DFT may not use (16 atoms): 12 s on 4 vCPUs (Intel Xeon).", "The learned potential PET-OMat, screening and relaxations of candidate slabs, 5 runs: from 87 s (at most 128 atoms, 1 face) to 12 min (at most 128 atoms, 13 faces) on 16 vCPUs, summing to 21 min.", "r²SCAN relaxation in a fixed cell, 13 runs (cell with vacuum): from 2.9 min (32 atoms, 16 k-points, 5 steps) to 68 min (96 atoms, 18 k-points, 5 steps) on 16 vCPUs (AMD EPYC), summing to 4.1 h.", "r²SCAN single point, 27 runs: from 16 s (16 atoms, 810 k-points) to 17 min (96 atoms, 45 k-points, cell with vacuum) on 16 vCPUs, summing to 2.0 h.", "r²SCAN single point, 3 runs (16 atoms): from 15 s (150 k-points) to 26 s (160 k-points) on 4 vCPUs (AMD EPYC), summing to 62 s.", "r²SCAN single point, 3 runs (96 atoms, 45 k-points, cell with vacuum): 15 to 16 min each on 32 vCPUs (AMD EPYC), summing to 46 min.", "r²SCAN single point with band energies, 2 runs (cell with vacuum): 7.7 min (80 atoms, 20 k-points, bands at 17 k-points) and 24 min (96 atoms, 16 k-points, bands at 14 k-points) on 16 vCPUs (AMD EPYC).", "r²SCAN single point with band energies, 2 runs (16 atoms, bands at 1 k-point): 9 s (54 k-points) and 14 s (5×5×5 k-mesh) on 4 vCPUs (AMD EPYC).", "HSE06 single point with band energies (16 atoms, 54 k-points, bands at 5 k-points): 78 s on 16 vCPUs (AMD EPYC).", "HSE06 single point, 2 runs (cell with vacuum): 31 min (32 atoms, 16 k-points) and 99 min (48 atoms, 6 k-points) on 16 vCPUs (AMD EPYC).", "HSE06 single point, 3 runs (64 atoms, cell with vacuum): from 39 min (4 k-points) to 68 min (8 k-points) on 32 vCPUs (AMD EPYC), summing to 2.8 h.", "Together these used 262 vCPU-hours.", "These runs were for 6 cuts of its faces together."]}}